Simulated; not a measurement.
{"formula": "LaMnO4", "space_group": "I4_1/amd", "property": "Bader charges", "method": {"name": "r²SCAN+U (U = 1.7 eV on Mn), with Bader's analysis of the density", "program": "our DFT code", "known_error": "In our tests on over 100 crystals, our DFT code's and VASP's mean charges of an element differed by 0.01 e in the median, and by about 0.3 e at most, in perchlorates, where our DFT code's match a calculation with all the electrons."}, "notes": ["A Bader charge is not an oxidation state: in a salt it's usually smaller, and in an alloy it also counts how the atoms share the space.", "Our own script averages the atoms' charges, and gives any maximum of the density on a bond between two like atoms of a non-metal or metalloid to those atoms.", "The remaining notes are on the crystal's structure and ground state.", "In our tests on oxides, the gap in r²SCAN with a U missed measured ones by 0.5 eV on average, and was about as often too wide as too narrow.", "r²SCAN+U can choose the wrong magnetic order, or give one to a crystal that really has none."], "values": {"mean_charges_e": {"La": 2.25, "Mn": 2.0, "O": -1.06}, "mean_basin_volumes_Å3": {"La": 17.8, "Mn": 7.8, "O": 16.0}}, "structure": {"origin_choice": 2, "cell": {"a": 7.43, "c": 6.487}, "sites": [["La", "4a", 0, 0.75, 0.125], ["Mn", "4b", 0, 0.25, 0.375], ["O", "16h", 0, 0.0747, 0.2089]], "relaxed_in": "r²SCAN+U (U = 1.7 eV on Mn)", "starting_structure": "a guess, made by putting other elements into another crystal's structure, and relaxing or resizing it with learned potentials"}, "ground_state": {"method": "r²SCAN+U", "program": "our DFT code", "energy_above_hull_meV_per_atom": 77, "magnetic_order": "antiferromagnetic"}, "notes_on_the_results": {"notes": ["The remaining notes are on the crystal's structure and ground state.", "Another structure of this formula, one built by analogy with a form of LaCrO₄, in space group P2_1/c, lies 16 meV per atom below the crystal."]}, "run_times": {"this_property": ["Our DFT code, r²SCAN+U single point with Bader charges (12 atoms, 6×6×6 k-mesh, spin-polarised): 49 s on 4 vCPUs (AMD EPYC)."]}}